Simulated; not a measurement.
{"formula": "Bi2WO4(TeO3)2", "space_group": "C2/c", "property": "a calculation that gave no result", "of": {"calculation": "the study of a defect in DD-RSH-CAM", "settings": {"put": "Er", "on": "Bi"}}, "method": {"name": "the study of a defect in DD-RSH-CAM, for the crystal as relaxed in r²SCAN+rVV10", "program": "VASP 6.6.1"}, "notes": ["The remaining notes are on the crystal's structure and ground state.", "Without spin–orbit coupling, a wide gap in r²SCAN+rVV10 of an oxide of Bi is typically within about 10% of the measured edge of absorption.", "With spin–orbit coupling a gap in r²SCAN+rVV10 is usually too narrow, so it needn't be nearer the real one than the gap without."], "caution": "The crystal's structure or ground state is in some doubt; see the notes after the results.", "structure": {"cell": {"a": 12.478, "b": 5.584, "c": 12.224, "beta": 91.19}, "sites": [["Bi", "8f", 0.0921, 0.2443, 0.0463], ["W", "4e", 0, 0.8142, 0.25], ["Te", "8f", 0.1928, 0.2682, 0.3581], ["O", "8f", 0.0021, 0.0961, 0.8998], ["O", "8f", 0.0761, 0.3942, 0.4383], ["O", "8f", 0.1101, 0.3849, 0.7409], ["O", "8f", 0.1156, 0.1096, 0.2453], ["O", "8f", 0.2186, -0.0024, 0.4499]], "relaxed_in": "r²SCAN+rVV10", "starting_structure": "a calculated one from the Materials Project"}, "ground_state": {"method": "r²SCAN+rVV10", "program": "our DFT code", "energy_above_hull_meV_per_atom": 0, "magnetic_order": "none"}, "notes_on_the_results": {"notes": ["Not enough of the hybrid's runs finished soundly to give an energy.", "The remaining notes are on the crystal's structure and ground state.", "The ground state's band edges weren't searched for again with spin–orbit coupling, so its gap with that may be too wide."]}, "run_times": {"this_calculation": ["Our DFT code, r²SCAN DFPT permittivity and Born charges with their ground state (30 atoms, 24 k-points, further k-points of its own for the field's response): 24 s on 16 vCPUs (AMD EPYC).", "Our DFT code, RPA@r²SCAN dielectric matrix at one q-point with its ground state (30 atoms, 3 k-points, 1,776 empty bands, 150 eV screening cutoff): 1.8 min on 16 vCPUs (Intel Xeon).", "Our DFT code, DD-RSH-CAM single point (30 atoms, 24 k-points): 4.0 min on 16 vCPUs (Intel Xeon).", "Our DFT code, DD-RSH-CAM's screened stand-in single point with band energies (30 atoms, 24 k-points, bands at 1 k-point): 4.6 min on 16 vCPUs (Intel Xeon).", "Our DFT code, r²SCAN single point (30 atoms, 24 k-points): 17 s on 4 vCPUs (AMD EPYC).", "Our DFT code, r²SCAN single point (30 atoms, 108 k-points): 17 s on 16 vCPUs (AMD EPYC).", "Our DFT code, r²SCAN single point with band energies, 2 runs (30 atoms, 24 k-points): 10 s (bands at 44 k-points) and 10 s (bands at 12 k-points) on 16 vCPUs (AMD EPYC).", "Our DFT code, HSE06 single point with band energies (30 atoms, 24 k-points, bands at 1 k-point): 2.9 min on 16 vCPUs (AMD EPYC).", "Our DFT code, r²SCAN single point with band energies (30 atoms, 60 k-points, bands at 4 k-points): 19 s on 16 vCPUs (Intel Xeon).", "Our DFT code, r²SCAN DFPT Γ-point phonons, permittivity and Born charges with their ground state (30 atoms, 24 k-points, further k-points of its own for the field's response): 1.8 min on 16 vCPUs (Intel Xeon).", "pydefect, finite-size charge corrections, 20 runs: 2 to 6 s each on 4 vCPUs, summing to 53 s."]}}